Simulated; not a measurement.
{"material": "amorphous SiO₂/largely crystalline HfO₂ with an oxide layer of 75% Ti and 25% In", "family": "dipole layers between amorphous silica and largely crystalline hafnia", "design": {"dopant": "In", "codopant": "Ti", "share": 75}, "added_cations_1e14_per_cm2": {"In": 1.81, "Ti": 5.44}, "method": "Learned potentials made this structure. NEP89 quenched the two films, and PET-MAD relaxed them, and then, with every mass set to 25 u, melted the middle of the stack at 5000 K, held it at 3200 K for 4.5 ps, cooled it to 1400 K in 9 ps and then to 100 K, and relaxed it. r²SCAN at 500 eV (PAW, Γ point, dipole correction) then relaxed it for up to 12 steps, towards 0.12 eV/Å. Atoms tagged 0 stayed where the potentials put them, and those tagged 2 moved as one body. The undoped stacks' and crystalline oxides' values were calculated beforehand in the DFT code, with the same PAW files. A threshold shift is the vacuum step of a blank, which is the same stack with a layer of HfO₂, less this stack's.", "check_against_measurements": "This method missed its check: for six elements, differences between mean shifts were 0.32 V off, where 0.25 was allowed and predicting no change gives 0.44. That supports a large change's direction, and not its size. The other quantities are unchecked. No measured shift was compared for In. Measured with Ti alone, in other stacks: about +0.25 V for 1 nm of its oxide (Maeng et al., Applied Physics Letters 96, 082905, 2010).", "limits": "There is no silicon channel, gate metal or fixed charge, and the layer was put at the interface by hand. The potentials have no explicit long-range electrostatics. PET-MAD's energies favour large dipoles more than r²SCAN's do, so it probably exaggerates differences between layers. The slab's free faces can set its gap. The melt's height is fixed by an assumed volume for each oxide, which the added thickness mostly repeats.", "note": "This is one small glass. Its step scatters from glass to glass by 0.6 to 1.2 V, depending on the layer, so only the mean of many is a prediction. A state's shares are as the DFT code divides it among the atoms, and another division would give other shares.", "zero_of_the_shifts": "The blank only adds HfO₂ to HfO₂, which should shift nothing, yet its vacuum step lies 0.26 ± 0.05 V from that of the stack with no layer, for an unknown cause. So the zero of these shifts is unsure by about that much, and those from the blank were mostly more negative than the measured ones. This layer's mean shift is negative from the blank and positive from the stack with no layer, so the calculation doesn't show which way it moves a threshold.", "threshold_shift_of_all_cells_V": {"mean": -0.133, "standard_error": 0.06, "cells": 127, "mean_from_the_stack_with_no_layer": 0.128}, "r2SCAN": {"vacuum_step_hafnia_less_silica_eV": -1.108, "slab_gap_eV": 3.165, "highest_filled_state_shares": {"Si": 0.0, "O": 0.95, "Hf": 0.02, "Ti": 0.02, "In": 0.01}, "lowest_empty_state_shares": {"Si": 0.0, "O": 0.37, "Hf": 0.06, "Ti": 0.28, "In": 0.29}, "threshold_shift_V": -0.288, "largest_force_left_eV_per_angstrom": 0.074, "dopants": {"In": {"effective_coordination_number": 4.41, "oxygen_bond_angstrom": 2.121, "share_of_its_oxygens_on_Si": 0.1, "share_of_its_oxygens_on_Hf": 0.8}, "Ti": {"effective_coordination_number": 4.46, "oxygen_bond_angstrom": 1.876, "share_of_its_oxygens_on_Si": 0.0, "share_of_its_oxygens_on_Hf": 0.86}}, "Si_O_Si_bridges": 47, "oxygens_on_one_Si": 2, "O_O_bonds": 0}, "structure_from_the_learned_potentials": {"cell_angstrom": [10.5, 10.5, 29.0], "elements": "Si O O Si O O O O O O O O O O Si O O O O Si O Si O Si O O O Si O O Si O Si Si O O O O O Si O O Si Si Si Si Si O O O O O O Si Si O O O Si Si Si Si O O O O O O Si Si O O O O Hf O O Hf Hf O O Hf O O O O O Hf Hf O O Hf Hf O O Hf O O O O O Hf O O O Hf Hf Hf O O Hf O O O Hf O O O O O O O O Hf O Hf Hf Hf Hf O O O O O O O O Hf Hf Hf Hf O O O O O O O Ti O Ti Ti Ti O O O Ti O O O O O O Ti In O In", "tags": "10011111001101001000000010101101100110010001010000011001001111001111100122122122222111111222112121112121222112121222112211221121211122121222111111111111111111111111111", "positions_angstrom": [[5.376, 5.095, 9.919], [6.033, 1.217, 6.319], [3.886, 8.082, 8.635], [2.987, 3.223, 11.077], [1.385, 0.835, 11.972], [0.474, 6.323, 11.952], [10.304, 0.285, 9.858], [6.816, 4.496, 10.441], [4.447, 2.524, 8.045], [1.002, 2.716, 5.282], [3.314, 2.497, 12.492], [7.617, 2.124, 11.259], [8.086, 0.843, 8.004], [1.424, 7.713, 9.726], [3.244, 1.565, 8.575], [6.092, 9.52, 7.851], [1.586, 4.018, 11.36], [9.304, 9.105, 8.053], [6.905, 5.936, 6.047], [1.547, 9.244, 5.886], [5.449, 5.414, 8.298], [9.769, 4.477, 8.514], [0.288, 3.91, 7.414], [2.596, 6.413, 6.009], [6.55, 10.479, 12.414], [10.462, 9.365, 5.606], [7.894, 10.113, 10.239], [6.982, 0.121, 7.021], [4.126, 5.682, 13.107], [4.168, 4.108, 10.422], [2.14, 1.703, 5.897], [9.321, 4.225, 11.631], [4.315, 6.914, 12.114], [4.805, 9.402, 8.822], [7.857, 9.764, 5.953], [8.898, 3.337, 9.269], [2.821, 7.558, 11.879], [8.753, 5.523, 7.824], [1.642, 5.239, 5.411], [2.731, 1.008, 12.878], [5.622, 3.816, 6.146], [9.032, 7.354, 5.99], [8.516, 5.862, 6.26], [7.814, 0.535, 11.589], [4.952, 2.414, 6.495], [0.12, 10.494, 11.465], [9.152, 8.893, 6.418], [4.192, 6.049, 5.989], [2.104, 0.169, 5.345], [2.278, 7.878, 5.304], [9.487, 4.816, 5.399], [2.747, 2.02, 10.015], [0.476, 8.939, 11.752], [5.515, 5.344, 6.662], [2.284, 7.912, 8.386], [5.175, 9.547, 10.379], [2.138, 6.531, 7.564], [2.01, 1.713, 7.533], [8.946, 10.362, 9.024], [1.328, 7.658, 11.329], [0.246, 4.88, 11.155], [8.112, 3.546, 10.684], [3.814, 0.082, 8.413], [1.738, 9.137, 7.489], [0.131, 5.275, 9.611], [9.274, 0.39, 12.295], [5.041, 6.463, 10.718], [3.888, 10.449, 12.501], [5.205, 9.668, 11.995], [0.465, 4.179, 5.824], [3.65, 2.209, 5.547], [3.77, 8.561, 17.979], [7.337, 10.133, 23.652], [2.09, 3.122, 23.669], [7.592, 8.444, 19.531], [2.09, 10.127, 23.657], [4.533, 6.619, 23.718], [2.481, 8.319, 19.634], [5.962, 3.122, 22.178], [9.777, 3.126, 23.715], [7.337, 3.13, 23.645], [0.717, 10.128, 22.185], [9.779, 6.629, 23.709], [6.919, 6.059, 17.498], [8.746, 5.188, 14.851], [8.68, 6.721, 19.822], [6.194, 8.598, 18.036], [7.498, 4.586, 16.183], [7.31, 5.15, 19.518], [2.089, 6.629, 23.668], [4.533, 3.117, 23.713], [0.719, 3.128, 22.194], [2.296, 4.759, 19.539], [1.665, 0.866, 17.846], [10.102, 4.877, 21.9], [7.599, 1.189, 19.576], [2.126, 8.375, 21.706], [1.074, 10.14, 20.077], [6.226, 10.179, 20.02], [0.22, 9.992, 16.352], [7.374, 8.376, 21.7], [10.162, 6.612, 18.436], [10.1, 8.378, 21.894], [0.938, 6.537, 20.078], [2.129, 4.88, 21.712], [8.632, 8.377, 23.282], [3.381, 1.37, 23.291], [10.379, 10.123, 18.465], [3.617, 10.079, 19.833], [7.375, 4.885, 21.696], [2.6, 1.377, 19.633], [4.532, 10.12, 23.716], [8.883, 4.706, 18.257], [9.778, 10.127, 23.708], [8.628, 1.377, 23.279], [7.372, 1.378, 21.694], [4.267, 0.1, 16.453], [6.186, 6.922, 20.052], [10.101, 1.38, 21.895], [4.846, 1.37, 21.894], [8.822, 10.043, 19.907], [0.98, 5.068, 17.911], [4.851, 4.873, 21.903], [3.381, 8.369, 23.291], [6.723, 3.068, 19.902], [5.048, 6.846, 18.107], [8.629, 4.877, 23.283], [2.273, 10.308, 16.074], [5.963, 10.123, 22.183], [1.0, 3.041, 19.836], [5.344, 5.0, 19.028], [1.823, 5.72, 14.886], [2.125, 1.382, 21.706], [4.849, 8.371, 21.9], [3.417, 6.532, 19.449], [7.339, 6.628, 23.662], [2.293, 8.408, 15.477], [0.72, 6.628, 22.191], [5.968, 6.623, 22.188], [3.384, 4.87, 23.296], [4.018, 4.91, 14.936], [6.775, 0.734, 17.757], [3.262, 3.912, 17.921], [2.286, 0.798, 14.407], [5.929, 4.928, 15.067], [9.713, 8.167, 14.187], [4.388, 1.457, 18.432], [5.196, 8.181, 12.642], [9.475, 8.749, 15.827], [3.796, 6.234, 16.524], [7.76, 1.193, 16.23], [4.926, 10.035, 18.34], [4.976, 1.895, 16.202], [3.86, 2.939, 15.293], [6.39, 1.562, 15.121], [10.462, 6.956, 16.367], [1.958, 6.893, 16.294], [8.748, 2.786, 16.298], [9.076, 8.482, 17.919], [5.965, 3.203, 17.144], [8.22, 10.067, 15.65], [1.154, 8.214, 18.165], [3.603, 3.133, 20.238], [4.76, 3.329, 18.697], [10.298, 3.221, 17.949], [9.36, 1.431, 18.44], [10.326, 6.209, 14.255]]}, "structure_after_r2SCAN": {"cell_angstrom": [10.5, 10.5, 29.0], "elements": "Si O O Si O O O O O O O O O O Si O O O O Si O Si O Si O O O Si O O Si O Si Si O O O O O Si O O Si Si Si Si Si O O O O O O Si Si O O O Si Si Si Si O O O O O O Si Si O O O O Hf O O Hf Hf O O Hf O O O O O Hf Hf O O Hf Hf O O Hf O O O O O Hf O O O Hf Hf Hf O O Hf O O O Hf O O O O O O O O Hf O Hf Hf Hf Hf O O O O O O O O Hf Hf Hf Hf O O O O O O O Ti O Ti Ti Ti O O O Ti O O O O O O Ti In O In", "tags": "10011111001101001000000010101101100110010001010000011001001111001111100122122122222111111222112121112121222112121222112211221121211122121222111111111111111111111111111", "positions_angstrom": [[5.405, 5.128, 9.914], [6.033, 1.217, 6.319], [3.886, 8.082, 8.635], [2.98, 3.3, 11.03], [1.36, 0.951, 12.065], [0.529, 6.385, 11.954], [10.317, 0.298, 9.88], [6.814, 4.468, 10.424], [4.447, 2.524, 8.045], [1.002, 2.716, 5.282], [3.389, 2.587, 12.42], [7.69, 2.139, 11.276], [8.086, 0.843, 8.004], [1.441, 7.721, 9.726], [3.244, 1.565, 8.575], [6.092, 9.52, 7.851], [1.577, 4.066, 11.354], [9.304, 9.105, 8.053], [6.905, 5.936, 6.047], [1.547, 9.244, 5.886], [5.449, 5.414, 8.298], [9.769, 4.477, 8.514], [0.288, 3.91, 7.414], [2.596, 6.413, 6.009], [6.536, 10.563, 12.403], [10.462, 9.365, 5.606], [7.908, 10.129, 10.244], [6.982, 0.121, 7.021], [4.424, 5.742, 13.131], [4.129, 4.217, 10.375], [2.14, 1.703, 5.897], [9.315, 4.284, 11.625], [4.443, 6.956, 12.104], [4.805, 9.402, 8.822], [7.857, 9.764, 5.953], [8.914, 3.332, 9.27], [2.903, 7.479, 11.865], [8.753, 5.523, 7.824], [1.642, 5.239, 5.411], [2.78, 1.135, 12.855], [5.622, 3.816, 6.146], [9.032, 7.354, 5.99], [8.516, 5.862, 6.26], [7.842, 0.549, 11.596], [4.952, 2.414, 6.495], [0.166, 10.534, 11.493], [9.152, 8.893, 6.418], [4.192, 6.049, 5.989], [2.104, 0.169, 5.345], [2.278, 7.878, 5.304], [9.487, 4.816, 5.399], [2.74, 2.065, 9.998], [0.648, 9.01, 11.747], [5.515, 5.344, 6.662], [2.284, 7.912, 8.386], [5.188, 9.578, 10.368], [2.138, 6.531, 7.564], [2.01, 1.713, 7.533], [8.96, 10.37, 9.03], [1.416, 7.68, 11.324], [0.239, 4.944, 11.164], [8.137, 3.565, 10.688], [3.814, 0.082, 8.413], [1.738, 9.137, 7.489], [0.112, 5.306, 9.609], [9.289, 0.339, 12.31], [5.16, 6.519, 10.703], [3.854, 10.503, 12.43], [5.202, 9.743, 11.976], [0.465, 4.179, 5.824], [3.65, 2.209, 5.547], [4.336, 8.904, 17.996], [7.95, 10.478, 23.676], [2.702, 3.467, 23.694], [8.164, 8.773, 19.558], [2.702, 10.471, 23.682], [5.145, 6.964, 23.743], [3.064, 8.666, 19.656], [6.574, 3.467, 22.202], [10.389, 3.47, 23.74], [7.949, 3.474, 23.67], [1.329, 10.472, 22.21], [10.391, 6.974, 23.734], [7.488, 6.368, 17.503], [9.287, 5.42, 14.887], [9.259, 7.045, 19.843], [6.758, 8.933, 18.062], [7.986, 4.875, 16.193], [7.894, 5.47, 19.541], [2.702, 6.974, 23.692], [5.145, 3.462, 23.738], [1.331, 3.473, 22.219], [2.891, 5.106, 19.564], [2.187, 1.244, 17.884], [10.714, 5.221, 21.924], [8.163, 1.529, 19.597], [2.738, 8.719, 21.73], [1.668, 10.464, 20.096], [6.804, 10.518, 20.038], [0.705, 10.345, 16.416], [7.986, 8.721, 21.725], [10.739, 6.924, 18.477], [10.713, 8.723, 21.918], [1.537, 6.902, 20.099], [2.741, 5.224, 21.737], [9.244, 8.722, 23.307], [3.994, 1.714, 23.315], [10.92, 10.46, 18.525], [4.204, 10.43, 19.852], [7.988, 5.229, 21.721], [3.173, 1.728, 19.659], [5.145, 10.464, 23.74], [9.445, 5.007, 18.287], [10.391, 10.472, 23.733], [9.241, 1.722, 23.304], [7.985, 1.722, 21.718], [4.751, 0.444, 16.463], [6.773, 7.254, 20.069], [10.713, 1.725, 21.92], [5.458, 1.715, 21.919], [9.387, 10.372, 19.946], [1.538, 5.37, 17.983], [5.463, 5.218, 21.927], [3.994, 8.714, 23.316], [7.288, 3.395, 19.924], [5.628, 7.178, 18.123], [9.241, 5.221, 23.307], [2.748, 10.678, 16.118], [6.575, 10.468, 22.208], [1.597, 3.375, 19.875], [5.936, 5.333, 19.044], [2.359, 6.068, 14.995], [2.738, 1.726, 21.73], [5.462, 8.715, 21.925], [4.009, 6.875, 19.467], [7.951, 6.973, 23.686], [2.827, 8.794, 15.488], [1.332, 6.972, 22.215], [6.58, 6.968, 22.213], [3.997, 5.215, 23.32], [4.48, 5.19, 15.026], [7.346, 1.055, 17.764], [3.856, 4.294, 17.925], [2.527, 1.09, 14.436], [6.397, 5.246, 15.096], [10.272, 8.438, 14.272], [4.946, 1.797, 18.441], [5.235, 8.269, 12.64], [9.985, 9.067, 15.884], [4.344, 6.619, 16.55], [8.272, 1.483, 16.203], [5.487, 10.373, 18.362], [5.488, 2.203, 16.206], [4.324, 3.212, 15.323], [6.893, 1.87, 15.106], [11.019, 7.27, 16.428], [2.538, 7.308, 16.358], [9.25, 3.054, 16.339], [9.635, 8.805, 17.96], [6.506, 3.504, 17.147], [8.704, 10.328, 15.638], [1.741, 8.553, 18.168], [4.18, 3.481, 20.245], [5.342, 3.666, 18.717], [10.878, 3.533, 17.963], [9.941, 1.787, 18.547], [10.865, 6.472, 14.373]]}, "run_times": ["melt and quench of 2 cells with the learned potential PET-MAD, 64 runs (167 atoms): 2,274 to 6,223 s each on 4 vCPUs (AMD EPYC, Intel Xeon).", "r²SCAN relaxation, 128 runs (167 atoms): 106 to 886 s each on 16 vCPUs (AMD EPYC, Intel Xeon).", "HSE06 single point, 4 runs (167 atoms): 436 to 831 s each on 16 vCPUs (AMD EPYC, Intel Xeon)."]}